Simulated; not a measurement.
{"formula": "Sr2P2S6", "space_group": "P2_1/c", "property": "electric field gradients and quadrupole couplings", "method": {"name": "r²SCAN", "program": "dft", "known_error": "In our tests on 74 crystals, 83 quadrupole couplings of various elements lay typically 10% from the measured ones, and within 25% four times in five, though small ones can be far off."}, "notes": ["The gradients are for atoms at rest. Vzz is the tensor's principal value of largest size. A coupling is the size of eQVzz/h, for the isotope's tabulated quadrupole moment Q (Stone, IAEA, INDC(NDS)-0833, 2021). A site's number counts its element's sites in the structure's order.", "The remaining notes are on the crystal's structure and ground state.", "The gap in r²SCAN is typically 20 to 30% too narrow, by our tests."], "structure": {"cell": {"a": 6.718, "b": 7.63, "c": 11.441, "beta": 124.26}, "sites": [["Sr", "4e", 0.2092, 0.1133, 0.2493], ["P", "4e", 0.1285, 0.6071, 0.0655], ["S", "4e", 0.0894, 0.2024, 0.9415], ["S", "4e", 0.2794, 0.688, 0.9633], ["S", "4e", 0.3602, 0.5037, 0.2588]], "relaxed_in": "r²SCAN", "starting_structure": "a calculated one from the Materials Project"}, "values": {"sites": {"Sr": {"Vzz_1e21_V_per_m2": -1.87, "asymmetry": 0.36, "isotope": "87Sr", "quadrupole_coupling_size_MHz": 13.8, "highest_NQR_line_MHz": 2.27}, "P": {"Vzz_1e21_V_per_m2": 0.8, "asymmetry": 0.66}, "S1": {"Vzz_1e21_V_per_m2": 18.1, "asymmetry": 0.01, "Vzz_axis": "towards a neighbouring P", "isotope": "33S", "quadrupole_coupling_size_MHz": 30.3, "highest_NQR_line_MHz": 15.2}, "S2": {"Vzz_1e21_V_per_m2": 18.2, "asymmetry": 0.15, "Vzz_axis": "towards a neighbouring P", "isotope": "33S", "quadrupole_coupling_size_MHz": 30.6, "highest_NQR_line_MHz": 15.4}, "S3": {"Vzz_1e21_V_per_m2": 18.3, "asymmetry": 0.16, "Vzz_axis": "towards a neighbouring P", "isotope": "33S", "quadrupole_coupling_size_MHz": 30.6, "highest_NQR_line_MHz": 15.4}}}, "ground_state": {"method": "r²SCAN", "program": "dft", "energy_above_hull_meV_per_atom": 0, "magnetic_order": "none"}, "notes_on_the_results": {"notes": ["By Löwdin's projections, S1's p orbital along the axis of Vzz holds 1.18 electrons, and the two across it 1.72 each on average; S2's p orbital along the axis of Vzz holds 1.17 electrons, and the two across it 1.71 each on average; S3's p orbital along the axis of Vzz holds 1.17 electrons, and the two across it 1.72 each on average. These counts move charge from anions to cations, so they compare only between sites with like neighbours, and to about 0.03 electron. They can explain a change of tens of percent in a gradient, but no smaller one."]}, "run_times": {"this_property": ["r²SCAN single point with electric field gradients (20 atoms, 90 k-points): 5 s on 16 vCPUs (AMD EPYC).", "r²SCAN single point (20 atoms, 90 k-points): 20 s on 16 vCPUs (AMD EPYC).", "Together these used 6.7 vCPU-minutes."]}}